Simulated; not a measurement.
{"series": "Guests put into the same voids of amorphous Ru₈₀P₂₀, in which only the guest changes", "guest": "In", "host": "amorphous Ru₈₀P₂₀", "what": "One extra In atom, put in turn into each cell's roomiest void and the roomiest that lies 4.5 Å or more from that, and the lowest way that was found out of the place in which it comes to rest. That can be the site of a host atom, which it has pushed away. These are single hops, often uphill or with neighbours moving too, and not a path across the film.", "method": "Plane-wave PAW DFT in our DFT code, in neutral cells at the host's own lattice, with a Gaussian smearing of 0.1 eV and no vibrational terms. r²SCAN relaxed the atoms to about 0.025 eV/Å, and ran climbing-image elastic bands to 0.06, at the one k-point (¼, ¼, ¼) and without the program's default test that a top has only one unstable direction. Its energies are single points with a search for lower electronic states, on a shifted 2×2×2 mesh, with a smooth cutoff centred on 510 eV, and are extrapolated to no smearing. PBEsol and RPBE have the same structures, scaled to the host's volume in that functional, with no relaxation or search of their own, so a very low barrier can come out negative. They start from r²SCAN's state, or for a foreign guest from V to Ni afresh, with a moment on it.", "search": "The learned potential PET-MAD-S 1.6 let the guest fall, up to six times, to any lower state that it found within 2 Å or behind a barrier under 0.3 eV. It then pulled it in up to 16 directions until it rested in a well 2 Å or more away, and relaxed up to six of those paths. r²SCAN ran up to four of the lowest. From r²SCAN's start, another learned potential then made bands to up to 32 points around the guest, and r²SCAN ran up to three of the lowest. Where r²SCAN met a lower start, both searches proposed again from there, for up to six rounds in all. r²SCAN's lowest band from the last start that moves the guest 1.8 Å or more is given, with any that ends in a well preferred.", "definitions": "The solution energy is the cell's with the guest, less the host's and that of an atom of the guest's element. Where the host relaxed to a lower state once the guest was taken out, that state is the reference (host_settled_by_eV). The barrier is the path's top over its start, and the top over the element is the sum of those two. Any settling of the glass along the path counts in its top and end. An element's reference is its crystal, relaxed in each functional: body-centred tetragonal In. A rate is (kT/h) exp(−barrier/kT), with that prefactor assumed, for a guest that is already at the start. It ignores the hop back, and so is no rate of diffusion. Neighbours lie within 0.45 Å of the sum of the two covalent radii. Charges and volumes are Bader's, and are null where the program warned of unstable basins at or beside the guest, and for Be, whose charges proved erratic. Moments are Hirshfeld's, and in a host that is otherwise no magnet a small one on the cell alone may be an artefact. atoms_near lists those within 3.6 Å of the guest, by their x, y and z from it in Å. band is at the one k-point, and gives each image's distance of the guest from its start in Å, and its energy in eV. Of the other bands, an unfinished one was usually stopped as too high, so its top is no saddle, and one to no well ends under 0.05 eV below its top. band's_warnings are the program's own codes. estimated_change_at_a_relaxed_volume_eV comes from the pressures and the bulk modulus, and isn't included in any value.", "lab_check": "This missed its check. In 16 scored cases in Pd–Cu–Si and Fe–Ni–B glasses, the main method's mean barrier was on average 58% from the measured activation energy of diffusion (as tabulated by Faupel et al., Rev. Mod. Phys., 2003), and too low in all, where our mark was 25%. So these single hops' barriers and rates shouldn't be taken for those of long-range diffusion. Changes between guests in one glass were off by a mean of 0.84 eV, or 95% of their measured size, and 29 of the 45 over 0.3 eV had the right sign. No solution energy was checked.", "known_errors": "Sites differ, so in nitrides and carbides a case's mean solution energy has a standard error of about 0.24 eV (34% of its typical size), and its mean barrier one of 0.23 eV (18%). In other hosts those are 0.16 eV (26%) and 0.18 eV (16%). A missed path leaves a barrier too high, and a missed site leaves a solution energy too high and usually its barrier too low. A settling of the glass that no run exposed counts as binding, and leaves a solution energy too low. The later rounds of the search lowered the first round's top by over 0.1 eV in 161 of 791 voids. In 5% of hops the motion across the top is chiefly the host's, so the barrier of the guest's own step may differ. In 15 cases, a search twice as hard from another seed moved 90 solution energies by a mean of 0.24 eV (31% of their mean size): 22 down and 14 up by over 0.1 eV, and at worst by 2.0. It moved 88 barriers by a mean of 0.29 eV (22% of their mean size): 22 down and 24 up by over 0.1 eV, and at worst by 2.5. It moved those 15 cases' mean barriers by a mean of 0.16 eV (12% of their mean size). Going from the one k-point to the mesh moved 1309 barriers of voids and vacancies by a mean of 0.05 eV (5% of their mean size), and a 3×3×3 mesh then moved 16 voids' barriers by a mean of 0.02 eV (1% of their mean size). VASP's r²SCAN, on the same structures, differed from 23 barriers by a mean of 0.005 eV (0.5% of their mean size). The test of a top's order left 13 voids' barriers unchanged, 12 of them in metallic glasses. Three more, in trial cells of nitrides, gave no comparison, as the repeat found a lower start. No larger cell was tried.", "the_host": {"cells": "3 periodic cells with no surface, chosen from four or five for a low energy and no strong Bragg peak, though so small a cell can be partly ordered or demixed. Learned potentials quenched them from the melt (NEP89, under 1 GPa, at about 2 and 40 K/ps). The learned PET-MAD-S 1.6 annealed each briefly and kept whichever of 500 or more local disturbances, swaps of unlike atoms among them, lowered it, and r²SCAN relaxed it to about zero stress. Such a glass can still settle further, and a deposited film can be more porous, less pure or crystalline.", "atoms_in_a_cell": {"P": 20, "Ru": 80}, "in_r²SCAN_without_spin": {"density_g_cm3": 10.66, "one_cell's_rough_bulk_modulus_GPa": 290, "states_at_the_Fermi_level_per_eV_and_atom": 0.82, "mean_Bader_charges_e": {"P": -0.18, "Ru": 0.04}}}, "over_the_voids": {"solution_energy_eV": {"count": 6, "mean": {"r²SCAN": 1.31, "PBEsol": 1.29, "RPBE": 1.38}, "r²SCAN's_range": [0.21, 1.89], "r²SCAN's_standard_error": 0.25, "methods'_agreement_beyond_0.05_eV": {"on_each_member's_sign": {"agree": 6, "disagree": 0}, "on_each_pair's_order": {"agree": 14, "disagree": 0, "too_close_to_tell": 1}}}, "barrier_eV": {"count": 6, "mean": {"r²SCAN": 1.48, "PBEsol": 1.57, "RPBE": 1.36}, "r²SCAN's_range": [0.8, 3.1], "r²SCAN's_standard_error": 0.34, "methods'_agreement_beyond_0.05_eV": {"on_each_member's_sign": {"agree": 6, "disagree": 0}, "on_each_pair's_order": {"agree": 15, "disagree": 0}}}, "top_over_the_element_eV": {"count": 6, "mean": {"r²SCAN": 2.79, "PBEsol": 2.86, "RPBE": 2.74}, "r²SCAN's_range": [2.3, 3.32], "r²SCAN's_standard_error": 0.16, "methods'_agreement_beyond_0.05_eV": {"on_each_member's_sign": {"agree": 6, "disagree": 0}, "on_each_pair's_order": {"agree": 14, "disagree": 0, "too_close_to_tell": 1}}}}, "voids": [{"cell": 1, "took_the_site_of_a_host_atom": "Ru", "barrier_eV": {"PBEsol": 1.68, "RPBE": 1.35}, "end_over_start_eV": {"PBEsol": 1.47, "RPBE": 1.16}, "log10_of_the_hop's_rate_per_s": {"100 °C": {"r²SCAN": -7.5, "PBEsol": -9.8, "RPBE": -5.4, "spread": 4.4}, "400 °C": {"r²SCAN": 1.9, "PBEsol": 0.6, "RPBE": 3.0, "spread": 2.4}}, "in_r²SCAN": {"start's_distance_from_the_void_Å": 1.7, "at_the_start": {"neighbours": {"P": {"count": 2, "shortest_Å": 2.65, "mean_Å": 2.69}, "Ru": {"count": 9, "shortest_Å": 2.66, "mean_Å": 2.86}}, "charge_e": 0.82, "volume_Å³": 14.1, "moment_μB": 0.0}, "host_atoms_displaced_over_1_Å_at_the_start": {"Ru": 2}, "rise_in_the_cell's_pressure_on_insertion_GPa": 4.85, "estimated_change_at_a_relaxed_volume_eV": {"solution_energy": -0.35, "barrier": -0.33}, "at_the_top": {"neighbours": {"P": {"count": 2, "shortest_Å": 2.64, "mean_Å": 2.7}, "Ru": {"count": 8, "shortest_Å": 2.59, "mean_Å": 2.86}}, "charge_e": 0.73, "volume_Å³": 15.6, "moment_μB": 0.0}, "moving_most_across_the_top": "Ru, 2.7 Å from the guest", "at_the_end": {"neighbours": {"P": {"count": 2, "shortest_Å": 2.68, "mean_Å": 2.76}, "Ru": {"count": 9, "shortest_Å": 2.65, "mean_Å": 2.91}}, "charge_e": 0.71, "volume_Å³": 15.9, "moment_μB": 0.0}, "jump_Å": 2.01, "neighbours_left_behind": 6, "other_atoms_that_moved_over_1_Å": ["Ru 1.8", "P 1.1", "P 1.1"], "band": [[0.0, 0.0], [0.1, 0.14], [0.4, 0.59], [0.8, 1.22], [1.3, 1.55], [1.7, 1.6], [2.0, 1.37]], "other_bands'_tops_eV": ["3.36 (unfinished)"], "moved_with_spin": false, "rise_in_the_cell's_pressure_from_start_to_top_GPa": 1.95}}, {"cell": 1, "solution_energy_eV": {"r²SCAN": 1.86, "PBEsol": 1.93, "RPBE": 2.0}, "barrier_eV": {"r²SCAN": 0.8, "PBEsol": 0.9, "RPBE": 0.64}, "top_over_the_element_eV": {"r²SCAN": 2.66, "PBEsol": 2.83, "RPBE": 2.64}, "end_over_start_eV": {"r²SCAN": 0.36, "PBEsol": 0.43, "RPBE": 0.25}, "log10_of_the_hop's_rate_per_s": {"100 °C": {"r²SCAN": 2.1, "PBEsol": 0.7, "RPBE": 4.3, "spread": 3.6}, "400 °C": {"r²SCAN": 7.2, "PBEsol": 6.4, "RPBE": 8.4, "spread": 2.0}}, "in_r²SCAN": {"start's_distance_from_the_void_Å": 0.7, "at_the_start": {"neighbours": {"P": {"count": 2, "shortest_Å": 2.55, "mean_Å": 2.58}, "Ru": {"count": 9, "shortest_Å": 2.56, "mean_Å": 2.7}}, "charge_e": 0.68, "volume_Å³": 12.8, "moment_μB": 0.0, "atoms_near": "P 1.12 1.91 1.26; Ru -0.56 2.25 -1.10; Ru 1.70 -1.42 -1.32; P 0.17 -2.59 0.30; Ru -1.37 1.56 1.62; Ru -0.58 -0.19 -2.58; Ru -1.86 -1.82 -0.54; Ru -0.80 -1.41 2.11; Ru 2.21 1.47 -0.75; Ru 1.96 -1.36 1.56; Ru -2.75 0.65 -0.87; P -3.05 -0.45 1.20; Ru 1.43 0.74 3.20"}, "host_atoms_displaced_over_1_Å_at_the_start": {"P": 1, "Ru": 1}, "rise_in_the_cell's_pressure_on_insertion_GPa": 4.49, "estimated_change_at_a_relaxed_volume_eV": {"solution_energy": -0.3, "barrier": -0.18}, "at_the_top": {"neighbours": {"P": {"count": 1, "shortest_Å": 2.55, "mean_Å": 2.55}, "Ru": {"count": 9, "shortest_Å": 2.56, "mean_Å": 2.85}}, "charge_e": 0.66, "volume_Å³": 14.9, "moment_μB": 0.0}, "moving_most_across_the_top": "Ru, 2.7 Å from the guest", "at_the_end": {"neighbours": {"P": {"count": 1, "shortest_Å": 2.63, "mean_Å": 2.63}, "Ru": {"count": 10, "shortest_Å": 2.67, "mean_Å": 2.88}}, "charge_e": 0.67, "volume_Å³": 15.2, "moment_μB": 0.0}, "jump_Å": 2.0, "neighbours_left_behind": 5, "other_atoms_that_moved_over_1_Å": ["Ru 2.3", "Ru 1.3"], "band": [[0.0, 0.0], [0.1, 0.1], [0.2, 0.18], [0.5, 0.34], [0.7, 0.3], [0.8, 0.25], [1.0, 0.47], [1.4, 0.83], [1.6, 0.64], [1.7, 0.43], [2.0, 0.38]], "other_bands'_tops_eV": ["1.02 (unfinished)", "1.10 (unfinished)", "1.52 (unfinished)", "1.72 (unfinished)"], "proposed_paths_that_gave_no_band": 1, "moved_with_spin": false, "rise_in_the_cell's_pressure_from_start_to_top_GPa": 1.19}}, {"cell": 2, "doubts": ["Some of these results are doubtful; see the notes after them."], "solution_energy_eV": {"r²SCAN": 1.52, "PBEsol": 1.52, "RPBE": 1.61}, "barrier_eV": {"r²SCAN": 1.0, "PBEsol": 1.13, "RPBE": 0.9}, "top_over_the_element_eV": {"r²SCAN": 2.52, "PBEsol": 2.65, "RPBE": 2.51}, "end_over_start_eV": {"r²SCAN": 0.33, "PBEsol": 0.35, "RPBE": 0.31}, "log10_of_the_hop's_rate_per_s": {"100 °C": {"r²SCAN": -0.6, "PBEsol": -2.3, "RPBE": 0.7, "spread": 3.0}, "400 °C": {"r²SCAN": 5.7, "PBEsol": 4.7, "RPBE": 6.4, "spread": 1.7}}, "in_r²SCAN": {"start's_distance_from_the_void_Å": 1.1, "at_the_start": {"neighbours": {"Ru": {"count": 11, "shortest_Å": 2.53, "mean_Å": 2.88}}, "charge_e": 0.68, "volume_Å³": 14.1, "moment_μB": 0.0}, "host_atoms_displaced_over_1_Å_at_the_start": {"P": 2, "Ru": 1}, "rise_in_the_cell's_pressure_on_insertion_GPa": 4.05, "estimated_change_at_a_relaxed_volume_eV": {"solution_energy": -0.23, "barrier": -0.12}, "at_the_top": {"neighbours": {"P": {"count": 2, "shortest_Å": 2.71, "mean_Å": 2.82}, "Ru": {"count": 10, "shortest_Å": 2.57, "mean_Å": 2.86}}, "charge_e": 0.7, "volume_Å³": 14.2, "moment_μB": 0.0}, "moving_most_across_the_top": "P, 4.3 Å from the guest", "at_the_end": {"neighbours": {"P": {"count": 3, "shortest_Å": 2.7, "mean_Å": 2.83}, "Ru": {"count": 9, "shortest_Å": 2.6, "mean_Å": 2.89}}, "charge_e": 0.76, "volume_Å³": 14.5, "moment_μB": 0.0}, "jump_Å": 2.47, "neighbours_left_behind": 6, "other_atoms_that_moved_over_1_Å": ["P 2.5", "Ru 2.1", "P 1.4", "Ru 1.2"], "band": [[0.0, 0.0], [0.7, 0.84], [0.9, 0.56], [1.3, 0.7], [1.5, 0.26], [1.5, 0.36], [1.4, 0.33], [1.4], [1.9, 0.65], [2.3, 0.37], [2.5, 0.39]], "band's_warnings": ["neb_end_point"], "other_bands'_tops_eV": ["1.22", "1.27", "1.54 (unfinished)", "3.19 (unfinished)", "4.08 (unfinished)"], "moved_with_spin": false, "rise_in_the_cell's_pressure_from_start_to_top_GPa": 0.91}, "notes_on_the_results": {"doubts": ["The motion across the top is chiefly that of other atoms, so the barrier of the hopping atom's own step may differ."]}}, {"cell": 2, "took_the_site_of_a_host_atom": "Ru", "solution_energy_eV": {"r²SCAN": 1.89, "PBEsol": 1.8, "RPBE": 1.84}, "barrier_eV": {"r²SCAN": 1.31, "PBEsol": 1.28, "RPBE": 1.26}, "top_over_the_element_eV": {"r²SCAN": 3.2, "PBEsol": 3.08, "RPBE": 3.11}, "end_over_start_eV": {"r²SCAN": 1.14, "PBEsol": 1.16, "RPBE": 1.1}, "log10_of_the_hop's_rate_per_s": {"100 °C": {"r²SCAN": -4.8, "PBEsol": -4.4, "RPBE": -4.2, "spread": 0.6}, "400 °C": {"r²SCAN": 3.3, "PBEsol": 3.6, "RPBE": 3.7, "spread": 0.4}}, "in_r²SCAN": {"start's_distance_from_the_void_Å": 1.9, "at_the_start": {"neighbours": {"P": {"count": 1, "shortest_Å": 2.84, "mean_Å": 2.84}, "Ru": {"count": 11, "shortest_Å": 2.59, "mean_Å": 2.86}}, "charge_e": 0.66, "volume_Å³": 14.7, "moment_μB": 0.0, "atoms_near": "Ru 1.09 2.21 -0.81; Ru -1.08 -2.41 0.57; Ru 2.33 -1.41 0.40; Ru -1.83 -0.40 2.05; Ru 0.44 1.91 2.06; P -2.41 -0.62 -1.37; Ru 0.79 -1.28 2.42; Ru 2.24 0.11 -1.81; Ru -1.59 1.47 -1.91; Ru -0.24 -0.70 -2.86; Ru 0.87 -2.50 -1.41; Ru 2.87 1.11 0.81; P -0.83 3.34 -0.30; P -1.92 1.82 2.40"}, "host_atoms_displaced_over_1_Å_at_the_start": {"P": 1, "Ru": 2}, "rise_in_the_cell's_pressure_on_insertion_GPa": 4.08, "estimated_change_at_a_relaxed_volume_eV": {"solution_energy": -0.24, "barrier": -0.09}, "at_the_top": {"neighbours": {"P": {"count": 1, "shortest_Å": 2.8, "mean_Å": 2.8}, "Ru": {"count": 7, "shortest_Å": 2.6, "mean_Å": 2.68}}, "charge_e": 0.62, "volume_Å³": 14.6, "moment_μB": 0.0, "atoms_near": "Ru -0.38 -1.19 2.27; Ru 2.47 0.93 -0.20; Ru -0.56 1.13 -2.33; Ru 0.45 -2.61 0.38; Ru 1.48 -1.33 -1.81; Ru -1.76 1.98 0.51; Ru -2.50 -1.05 0.55; P 0.93 2.62 0.31; P -2.04 -1.32 -1.73; P -0.23 0.99 2.81; P 1.87 1.29 -2.51"}, "moving_most_across_the_top": "P, 3.0 Å from the guest", "at_the_end": {"neighbours": {"P": {"count": 1, "shortest_Å": 2.91, "mean_Å": 2.91}, "Ru": {"count": 9, "shortest_Å": 2.6, "mean_Å": 2.75}}, "charge_e": 0.6, "volume_Å³": 14.5, "moment_μB": 0.0}, "jump_Å": 2.01, "neighbours_left_behind": 6, "other_atoms_that_moved_over_1_Å": ["P 1.9", "Ru 1.0", "Ru 1.0"], "band": [[0.0, 0.0], [0.2, 0.18], [0.3, 0.15], [0.4, 0.35], [0.6, 0.39], [0.7, 0.54], [1.1, 0.95], [1.5, 1.2], [1.6, 1.38], [1.8, 1.33], [2.0, 1.28]], "other_bands'_tops_eV": ["2.02 (unfinished)", "2.39 (unfinished)", "2.52 (unfinished)", "3.46 (unfinished)"], "moved_with_spin": false, "rise_in_the_cell's_pressure_from_start_to_top_GPa": 0.67}}, {"cell": 3, "solution_energy_eV": {"r²SCAN": 1.16, "PBEsol": 0.95, "RPBE": 1.15}, "barrier_eV": {"r²SCAN": 1.14, "PBEsol": 1.18, "RPBE": 1.09}, "top_over_the_element_eV": {"r²SCAN": 2.3, "PBEsol": 2.12, "RPBE": 2.24}, "end_over_start_eV": {"r²SCAN": 0.29, "PBEsol": 0.5, "RPBE": 0.34}, "log10_of_the_hop's_rate_per_s": {"100 °C": {"r²SCAN": -2.5, "PBEsol": -3.0, "RPBE": -1.8, "spread": 1.2}, "400 °C": {"r²SCAN": 4.6, "PBEsol": 4.3, "RPBE": 5.0, "spread": 0.7}}, "in_r²SCAN": {"start's_distance_from_the_void_Å": 1.2, "at_the_start": {"neighbours": {"P": {"count": 1, "shortest_Å": 2.63, "mean_Å": 2.63}, "Ru": {"count": 10, "shortest_Å": 2.6, "mean_Å": 3.02}}, "charge_e": 0.77, "volume_Å³": 16.1, "moment_μB": 0.0, "atoms_near": "Ru 2.43 0.66 -0.63; P -2.05 -1.61 0.36; Ru -0.52 -1.66 2.32; Ru -2.62 -0.14 -1.24; Ru -2.47 0.42 1.50; Ru -0.19 2.35 1.79; Ru 2.09 -2.01 0.75; P 2.02 1.97 1.16; Ru 1.02 0.85 -2.87; Ru 0.87 3.01 -0.73; Ru 2.04 -1.54 -1.99; P -1.19 -0.15 -3.01; P -1.44 2.93 0.00; Ru -1.35 2.07 -2.19; Ru -1.40 -2.59 -1.74; P 1.74 -1.05 2.82"}, "host_atoms_displaced_over_1_Å_at_the_start": {"P": 2, "Ru": 8}, "rise_in_the_cell's_pressure_on_insertion_GPa": 3.94, "estimated_change_at_a_relaxed_volume_eV": {"solution_energy": -0.23, "barrier": -0.07}, "at_the_top": {"neighbours": {"P": {"count": 2, "shortest_Å": 2.65, "mean_Å": 2.72}, "Ru": {"count": 9, "shortest_Å": 2.61, "mean_Å": 2.92}}, "charge_e": 0.7, "volume_Å³": 15.2, "moment_μB": 0.0, "cell's_moment_μB": 0.5, "atoms_near": "Ru -0.07 0.13 -2.61; P 2.34 -0.10 1.24; Ru 2.27 -1.12 -0.89; Ru -1.21 1.43 1.93; Ru -0.54 -1.59 2.15; P -2.04 -0.77 -1.74; Ru -2.43 1.27 -0.50; Ru -0.02 2.94 0.11; Ru 0.85 0.26 3.05; P -2.77 -0.19 1.65; Ru -1.48 -2.90 -0.52; Ru 0.88 -3.08 0.79; Ru 0.60 -2.65 -2.10; Ru 2.32 2.14 1.69"}, "moving_most_across_the_top": "the guest", "at_the_end": {"neighbours": {"P": {"count": 2, "shortest_Å": 2.7, "mean_Å": 2.72}, "Ru": {"count": 9, "shortest_Å": 2.76, "mean_Å": 2.92}}, "charge_e": 0.75, "volume_Å³": 15.4, "moment_μB": 0.0}, "jump_Å": 2.71, "neighbours_left_behind": 7, "other_atoms_that_moved_over_1_Å": ["Ru 2.7", "Ru 2.6", "Ru 2.5", "Ru 2.4"], "band": [[0.0, 0.0], [0.1, 0.47], [0.4, 0.87], [0.9, 0.81], [1.2, 0.8], [1.2, 0.72], [1.4, 0.91], [1.9], [2.3, 0.75], [2.6, 0.5], [2.7, 0.22]], "moved_with_spin": false, "rise_in_the_cell's_pressure_from_start_to_top_GPa": 0.59}}, {"cell": 3, "took_the_site_of_a_host_atom": "P", "solution_energy_eV": {"r²SCAN": 0.21, "PBEsol": 0.24, "RPBE": 0.34}, "barrier_eV": {"r²SCAN": 3.1, "PBEsol": 3.25, "RPBE": 2.91}, "top_over_the_element_eV": {"r²SCAN": 3.32, "PBEsol": 3.49, "RPBE": 3.25}, "end_over_start_eV": {"r²SCAN": 2.58, "PBEsol": 2.79, "RPBE": 2.46}, "log10_of_the_hop's_rate_per_s": {"100 °C": {"r²SCAN": -29.0, "PBEsol": -31.0, "RPBE": -26.3, "spread": 4.7}, "400 °C": {"r²SCAN": -10.1, "PBEsol": -11.2, "RPBE": -8.6, "spread": 2.6}}, "in_r²SCAN": {"start's_distance_from_the_void_Å": 2.5, "at_the_start": {"neighbours": {"Ru": {"count": 12, "shortest_Å": 2.63, "mean_Å": 2.93}}, "charge_e": 0.64, "volume_Å³": 15.4, "moment_μB": 0.0, "atoms_near": "Ru 0.09 2.55 -0.66; Ru -0.28 -1.91 1.84; Ru -0.35 -2.58 -0.70; Ru 0.20 -0.89 -2.59; Ru 2.38 1.35 0.59; Ru -1.39 0.18 2.53; Ru -2.14 1.82 0.74; Ru 0.20 2.24 2.05; Ru 2.16 0.94 -2.06; Ru -2.59 -1.83 0.20; Ru -2.40 -0.19 -2.14; Ru 2.15 -2.20 -1.08; P -1.61 2.07 -2.11; Ru 0.99 -0.10 3.31; Ru 2.36 -1.96 1.63; P 3.49 -0.71 0.09"}, "host_atoms_displaced_over_1_Å_at_the_start": {"P": 2, "Ru": 5}, "rise_in_the_cell's_pressure_on_insertion_GPa": 3.99, "estimated_change_at_a_relaxed_volume_eV": {"solution_energy": -0.23, "barrier": -0.28}, "at_the_top": {"neighbours": {"Ru": {"count": 9, "shortest_Å": 2.52, "mean_Å": 2.87}}, "charge_e": 0.65, "volume_Å³": 15.6, "moment_μB": 0.0, "atoms_near": "Ru 0.60 2.45 0.03; Ru -0.89 -2.23 -0.88; Ru 1.70 0.19 1.93; Ru -0.36 -1.85 1.84; Ru -0.17 -0.25 -2.66; P -2.31 0.21 -1.84; Ru 1.80 -1.99 -1.68; Ru -1.33 2.20 -1.87; Ru 3.10 -0.97 0.25; Ru -2.01 1.72 1.93; P 0.76 1.91 -2.67; Ru -3.20 -1.27 -0.44; Ru -0.52 0.12 3.46; Ru -2.83 -0.65 2.07"}, "moving_most_across_the_top": "the guest", "at_the_end": {"neighbours": {"P": {"count": 1, "shortest_Å": 2.77, "mean_Å": 2.77}, "Ru": {"count": 11, "shortest_Å": 2.55, "mean_Å": 2.84}}, "charge_e": 0.68, "volume_Å³": 14.4, "moment_μB": 0.0}, "jump_Å": 3.5, "neighbours_left_behind": 8, "other_atoms_that_moved_over_1_Å": ["P 2.6", "Ru 2.0", "Ru 1.3", "Ru 1.3", "Ru 1.1", "Ru 1.1", "Ru 1.1", "P 1.1", "P 1.0", "Ru 1.0"], "band": [[0.0, 0.0], [0.0, 0.06], [0.3, 0.38], [0.3, 0.63], [0.3, 0.84], [0.3, 1.03], [0.2, 1.33], [0.4, 2.51], [1.6, 2.67], [2.6, 3.08], [3.5, 2.61]], "other_bands'_tops_eV": ["3.43", "1.93 (to no well)", "3.24 (unfinished)"], "moved_with_spin": false, "rise_in_the_cell's_pressure_from_start_to_top_GPa": 1.93}}], "run_times": ["a search for paths on the learned potential PET-MAD-S 1.6 (101 atoms): 2,655 s on 16 vCPUs (Intel Xeon).", "r²SCAN relaxations and elastic bands in our DFT code, for a guest in a void, 11 runs (101 atoms): 24 to 144 s each on one H100.", "searches for saddles and their ends with a learned potential, and not DFT, 6 runs (101 atoms): 19 to 128 s each on one shared H100.", "searches for lower electronic states, and single points in r²SCAN, PBEsol and RPBE, in our DFT code, 7 runs (100 to 101 atoms): 36 to 115 s each on one H100.", "a search for paths on the learned potential PET-MAD-S 1.6 (101 atoms): 2,473 s on 4 vCPUs (Intel Xeon).", "r²SCAN relaxation of an element's crystal in our DFT code (1 atoms): 19 s on 8 vCPUs (AMD EPYC).", "PBEsol relaxation of an element's crystal in our DFT code (1 atoms): 16 s on 8 vCPUs (AMD EPYC).", "RPBE relaxation of an element's crystal in our DFT code (1 atoms): 20 s on 8 vCPUs (AMD EPYC).", "searches for lower electronic states, and single points in r²SCAN, PBEsol and RPBE, in our DFT code, 2 runs (100 atoms): 35 to 36 s each on one H200."]}